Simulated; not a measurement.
{"formula": "CaAu6Sn", "space_group": "P-1", "property": "plasma frequency and Fermi velocity", "method": {"name": "r²SCAN", "program": "The DFT code and BoltzTraP2 26.3.1", "known_error": "In our tests on 28 metals, its plasma frequencies missed the measured ones by 13% in the median and were mostly too high, most of all in the magnets Fe and FeSn, at 1.7 and 2.6 times the measured."}, "notes": ["BoltzTraP2 interpolated the bands from 5402 irreducible k-points. The sums over the Fermi surface are at 300 K, without spin–orbit coupling. The plasma frequency is Drude's, unscreened. All electrons are taken to have one mean free path λ, which isn't calculated. Correlations that make electrons heavier are left out."], "values": {"plasma_frequency_eV": 5.39, "rms_fermi_velocity_1e5_m_per_s": 8.51, "resistivity_times_mean_free_path_1e-16_ohm_m2": 15.1, "lowest_plasma_frequency_eV": 4.46, "highest_plasma_frequency_eV": 6.05, "resistivity_times_mean_free_path_along_best_axis_1e-16_ohm_m2": 12.1, "resistivity_times_mean_free_path_along_worst_axis_1e-16_ohm_m2": 20.8}, "structure": {"cell": {"a": 5.48, "b": 5.402, "c": 5.965, "alpha": 79.77, "beta": 70.06, "gamma": 88.36}, "sites": [["Ca", "1a", 0, 0, 0], ["Au", "2i", 0.0169, 0.4382, 0.2493], ["Au", "2i", 0.2719, 1.0147, 0.4418], ["Au", "2i", 0.4895, 0.7387, 0.0427], ["Sn", "1h", 0.5, 0.5, 0.5]], "relaxed_in": "r²SCAN", "starting_structure": "a calculated one from the Alexandria database"}, "ground_state": {"method": "r²SCAN", "program": "dft", "energy_above_hull_meV_per_atom": 59, "magnetic_order": "none"}, "notes_on_the_results": {"notes": ["The plasma frequency is 6.05 eV along [1−10], 5.53 at 16° from [11−1] and 4.46 at 6° from [111], with a root mean square of 5.39. On their own k-mesh, these sums have 0.31 states per eV and atom at the Fermi level.", "The resistivity times λ is 12.1 × 10⁻¹⁶ Ω m² at 10° from [1−10], 14.7 at 19° from [11−1] and 20.8 at 6° from [111], with a harmonic mean of 15.1."]}, "run_times": {"this_property": ["r²SCAN single point with band energies, 12 runs (8 atoms, 280 k-points): from 16 s (bands at 702 k-points) to 28 s (bands at 320 k-points) on 16 vCPUs (AMD EPYC), summing to 4.3 min.", "BoltzTraP2, band interpolation and Boltzmann transport, 3 runs (8 atoms, 4 bands): from 7 s (246 irreducible k-points) to 19 s (1,879 irreducible k-points) on 4 vCPUs (AMD EPYC), summing to 34 s.", "BoltzTraP2, band interpolation and Boltzmann transport (8 atoms, 4 bands, 5,402 irreducible k-points): 68 s on 32 vCPUs (Intel Xeon).", "Together these used 1.8 vCPU-hours."]}}